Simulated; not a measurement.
{"formula": "KAuI4", "space_group": "P2_1/c", "property": "band gap", "method": {"name": "HSE06, without phonons or spin–orbit coupling, but for the values that name the coupling", "program": "dft", "known_error": "In our one test on a compound with trivalent Cu, Ag or Au, the mixed-valent AgO, HSE06's gap was a few tenths of an eV narrower than the measured one, though it often overstates other metals' gaps between d levels."}, "notes": ["The change that spin–orbit coupling makes to the gap is from HSE06 made self-consistent with it.", "Coordinates of k are in the reciprocal axes of the conventional cell."], "caution": "The crystal's structure or ground state is in some doubt; see the notes after the results.", "values": {"band_gap_eV": 0.88, "gap_type": "indirect", "valence_top_at": "zone-boundary point k = (0.5, 0, 0)", "conduction_bottom_at": "Γ", "least_direct_gap_eV": 0.94, "least_direct_gap_at": "Γ", "band_gap_with_spin_orbit_eV": 0.81, "gap_type_with_spin_orbit": "direct, or nearly so", "least_direct_gap_with_spin_orbit_eV": 0.81}, "structure": {"cell": {"a": 9.675, "b": 6.956, "c": 14.173, "beta": 104.1}, "sites": [["K", "4e", 0.1942, 0.0663, 0.6836], ["Au", "2a", 0, 0, 0], ["Au", "2b", 0.5, 0, 0], ["I", "4e", 0.0871, 0.5723, 0.6892], ["I", "4e", 0.1572, 0.7052, 0.9646], ["I", "4e", 0.3548, 0.2032, 0.4091], ["I", "4e", 0.505, 0.6547, 0.3299]], "relaxed_in": "r²SCAN+rVV10", "starting_structure": "a measured one from the Crystallography Open Database"}, "ground_state": {"method": "r²SCAN+rVV10", "program": "dft", "energy_above_hull_meV_per_atom": 0, "band_gap_eV": 0.43, "band_gap_with_spin_orbit_eV": 0.41, "magnetic_order": "none"}, "notes_on_the_results": {"notes": ["The coupling changes the ground state's gap by at most a third, and on average narrows its direct gaps by under a third of the least one, so the bands are taken not to be inverted by it.", "In hindsight, the test on AgO probably shows no error of HSE06's.", "The remaining notes are on the crystal's structure and ground state.", "The ground state's band edges weren't searched for again with spin–orbit coupling, so its gap with that may be too wide."]}, "run_times": {"this_property": ["HSE06 single point with band energies, 2 runs (24 atoms): 35 s (9 k-points, bands at 9 k-points) and 39 s (12 k-points, bands at 8 k-points) on 32 vCPUs (AMD EPYC).", "HSE06+SOC single point (24 atoms, 12 k-points): 4.3 min on 32 vCPUs (AMD EPYC).", "Together these used 2.9 vCPU-hours."]}}